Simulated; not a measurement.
{"formula": "ScAl2F9", "space_group": "P-3m1", "property": "elastic stiffness", "method": {"name": "r²SCAN, from the stresses under strains of about 1% with the atoms relaxed, at 0 K", "program": "dft", "known_error": "In our tests of r²SCAN on semiconductors and insulators without moments, the bulk modulus was typically 6% from the measured one (167 crystals), and the shear modulus 4%, mostly too high (57)."}, "notes": ["The constants are the independent ones, in Voigt's notation, with x along a and y in the plane of a and b.", "The first three moduli are a polycrystal's, as Hill's means of Reuss's and Voigt's bounds, and they give the sound speeds and the Debye temperature. The hydrostatic bulk modulus is a single crystal's, in the limit of zero pressure. The minimum conductivity is Cahill's estimate of what vibrations alone would carry in the same solid fully disordered, at high temperature, and isn't the crystal's.", "An elastically stable crystal can still have unstable vibrations.", "The remaining notes are on the crystal's structure and ground state.", "The gap of a halide in r²SCAN is typically 25 to 35% too narrow, by our tests."], "caution": "Some of these results are doubtful; see the notes after them.", "values": {"bulk_modulus_GPa": 121, "shear_modulus_GPa": 63.9, "young_modulus_GPa": 163, "poisson_ratio": 0.28, "elastically_stable": true, "elastic_constants_GPa": {"C11": 199, "C12": 64.2, "C13": 96.7, "C33": 178, "C44": 101, "C14": -44.3}, "density_g_per_cm3": 2.85, "hydrostatic_bulk_modulus_GPa": 121, "bulk_modulus_bounds_GPa": [121, 121], "shear_modulus_bounds_GPa": [52.5, 75.3], "universal_anisotropy_index": 2.2, "bulk_over_shear_modulus": 1.9, "young_moduli_along_x_y_z_GPa": [119, 119, 107], "linear_compressibilities_along_x_y_z_per_TPa": [2.89, 2.89, 2.47], "longitudinal_sound_speed_km_per_s": 8.5, "transverse_sound_speed_km_per_s": 4.73, "mean_sound_speed_km_per_s": 5.27, "debye_temperature_K": 666, "minimum_lattice_thermal_conductivity_W_per_m_K": 1.8}, "structure": {"cell": {"a": 5.269, "c": 6.531}, "sites": [["Sc", "1a", 0, 0, 0], ["Al", "2d", "1/3", "2/3", 0.3471], ["F", "3f", 0.5, 0, 0.5], ["F", "6i", 0.1749, 0.8251, 0.1843]], "relaxed_in": "r²SCAN", "starting_structure": "a calculated one, made by putting other elements into a structure from the Materials Project or the Crystallography Open Database and relaxing it with the learned potential PET-OMat"}, "ground_state": {"method": "r²SCAN", "program": "dft", "energy_above_hull_meV_per_atom": 15, "magnetic_order": "none"}, "notes_on_the_results": {"notes": ["The crystal is so anisotropic that its polycrystal's shear modulus, and what follows from that, is only a rough guide."]}, "run_times": {"this_property": ["r²SCAN relaxation in a fixed cell for the elastic constants, 4 runs (12 atoms, 144 k-points, 4 steps): 9 to 14 s each on 16 vCPUs (AMD EPYC), summing to 44 s."]}}